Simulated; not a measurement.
{"formula": "ZrTiO4", "space_group": "I4_1/a", "property": "shifts of the vibrations at Γ with pressure", "method": {"name": "harmonic modes at Γ, from force constants by perturbation theory in r²SCAN, in cells with 2% less and more volume, with the shape and atoms relaxed", "program": "The DFT code, with our own scripts for the modes and their slopes", "known_error": "In our tests on 14 insulators without moments, half of 62 measured slopes, all under 10 cm⁻¹ per GPa, were met within 0.4, and nine in ten within 1.1."}, "notes": ["A Grüneisen parameter is −d ln ν/d ln V, and a slope is that times the frequency over the bulk modulus, both at zero pressure and 0 K.", "In our tests, two codes' Grüneisen parameters differed by up to 0.15 for lines above 170 cm⁻¹, and mostly by up to 0.4 for those from 90 to 150, and none under 90 was compared. For a line near 90 cm⁻¹ that pressure softens fast, they were −5.9 and −4.4.", "Polar modes are taken at their transverse frequencies.", "Wavevectors q are in the reciprocal axes of the conventional cell.", "The remaining notes are on the crystal's structure and ground state.", "In a wide-gap oxide of Ti, V, Nb, Ta, Mo or W, the gap in r²SCAN is typically 0 to 15% below the measured edge of absorption, by our tests."], "caution": "Some of these results are doubtful; see the notes after them.", "values": {"highest_mode_slope_cm-1_per_GPa": 2.9, "highest_mode_gruneisen_parameter": 0.78, "least_gruneisen_parameter_of_modes_from_50_cm-1": -4.0, "modes": [{"frequency_cm-1": 134, "symmetry": "Au", "allowed_in": "infrared", "gruneisen_parameter": -0.4, "slope_cm-1_per_GPa": -0.3, "kinetic_energy_and_motion": "O 49%, Ti 41%; bends TiO₄ groups"}, {"frequency_cm-1": 137, "symmetry": "Eu", "allowed_in": "infrared", "gruneisen_parameter": -4.0, "slope_cm-1_per_GPa": -2.7, "kinetic_energy_and_motion": "O 86%; bends TiO₄ groups"}, {"frequency_cm-1": 152, "symmetry": "Bg", "allowed_in": "Raman", "gruneisen_parameter": -0.5, "slope_cm-1_per_GPa": -0.4, "kinetic_energy_and_motion": "Ti 48%, O 31%, Zr 21%"}, {"frequency_cm-1": 164, "symmetry": "Eg", "allowed_in": "Raman", "gruneisen_parameter": 1.9, "slope_cm-1_per_GPa": 1.5, "kinetic_energy_and_motion": "Zr 68%, Ti 25%"}, {"frequency_cm-1": 236, "symmetry": "Ag", "allowed_in": "Raman", "gruneisen_parameter": 0.46, "slope_cm-1_per_GPa": 0.5, "kinetic_energy_and_motion": "O 100%; turns TiO₄ groups"}, {"frequency_cm-1": 249, "symmetry": "Eg", "allowed_in": "Raman", "gruneisen_parameter": 1.42, "slope_cm-1_per_GPa": 1.7, "kinetic_energy_and_motion": "O 47%, Ti 29%, Zr 25%"}, {"frequency_cm-1": 256, "symmetry": "Au", "allowed_in": "infrared", "gruneisen_parameter": 1.27, "slope_cm-1_per_GPa": 1.6, "kinetic_energy_and_motion": "O 50%, Zr 44%; stretches Zr–O"}, {"frequency_cm-1": 259, "symmetry": "Bg", "allowed_in": "Raman", "gruneisen_parameter": 1.4, "slope_cm-1_per_GPa": 1.8, "kinetic_energy_and_motion": "Zr 72%, O 26%"}, {"frequency_cm-1": 274, "symmetry": "Eu", "allowed_in": "infrared", "gruneisen_parameter": 1.86, "slope_cm-1_per_GPa": 2.5, "kinetic_energy_and_motion": "Zr 46%, Ti 27%, O 27%; stretches Zr–O"}, {"frequency_cm-1": 295, "symmetry": "Bu", "allowed_in": "neither Raman nor infrared", "gruneisen_parameter": 0.09, "slope_cm-1_per_GPa": 0.1, "kinetic_energy_and_motion": "O 100%; turns TiO₄ groups"}, {"frequency_cm-1": 330, "symmetry": "Ag", "allowed_in": "Raman", "gruneisen_parameter": 0.9, "slope_cm-1_per_GPa": 1.5, "kinetic_energy_and_motion": "O 100%; bends TiO₄ groups"}, {"frequency_cm-1": 373, "symmetry": "Bg", "allowed_in": "Raman", "gruneisen_parameter": 1.77, "slope_cm-1_per_GPa": 3.2, "kinetic_energy_and_motion": "O 67%, Ti 28%; bends TiO₄ groups"}, {"frequency_cm-1": 400, "symmetry": "Eu", "allowed_in": "infrared", "gruneisen_parameter": 1.91, "slope_cm-1_per_GPa": 3.7, "kinetic_energy_and_motion": "O 92%; turns TiO₄ groups"}, {"frequency_cm-1": 406, "symmetry": "Eg", "allowed_in": "Raman", "gruneisen_parameter": 0.91, "slope_cm-1_per_GPa": 1.8, "kinetic_energy_and_motion": "O 66%, Ti 29%; bends TiO₄ groups"}, {"frequency_cm-1": 464, "symmetry": "Eg", "allowed_in": "Raman", "gruneisen_parameter": 2.01, "slope_cm-1_per_GPa": 4.6, "kinetic_energy_and_motion": "O 95%; stretches Zr–O"}, {"frequency_cm-1": 487, "symmetry": "Au", "allowed_in": "infrared", "gruneisen_parameter": 1.11, "slope_cm-1_per_GPa": 2.6, "kinetic_energy_and_motion": "O 80%, Ti 19%; bends TiO₄ groups"}, {"frequency_cm-1": 514, "symmetry": "Bg", "allowed_in": "Raman", "gruneisen_parameter": 1.41, "slope_cm-1_per_GPa": 3.5, "kinetic_energy_and_motion": "O 98%; bends TiO₄ groups"}, {"frequency_cm-1": 583, "symmetry": "Eu", "allowed_in": "infrared", "gruneisen_parameter": 1.23, "slope_cm-1_per_GPa": 3.5, "kinetic_energy_and_motion": "O 64%, Ti 35%; stretches Ti–O antisymmetrically"}, {"frequency_cm-1": 614, "symmetry": "Au", "allowed_in": "infrared", "gruneisen_parameter": 1.34, "slope_cm-1_per_GPa": 4.0, "kinetic_energy_and_motion": "O 89%; stretches Ti–O antisymmetrically"}, {"frequency_cm-1": 625, "symmetry": "Bu", "allowed_in": "neither Raman nor infrared", "gruneisen_parameter": 1.45, "slope_cm-1_per_GPa": 4.4, "kinetic_energy_and_motion": "O 100%; bends TiO₄ groups"}, {"frequency_cm-1": 695, "symmetry": "Eg", "allowed_in": "Raman", "gruneisen_parameter": 1.21, "slope_cm-1_per_GPa": 4.1, "kinetic_energy_and_motion": "O 86%; stretches Ti–O antisymmetrically"}, {"frequency_cm-1": 704, "symmetry": "Bg", "allowed_in": "Raman", "gruneisen_parameter": 0.95, "slope_cm-1_per_GPa": 3.3, "kinetic_energy_and_motion": "O 77%, Ti 21%; stretches Ti–O antisymmetrically"}, {"frequency_cm-1": 738, "symmetry": "Bu", "allowed_in": "neither Raman nor infrared", "gruneisen_parameter": 0.86, "slope_cm-1_per_GPa": 3.1, "kinetic_energy_and_motion": "O 100%; stretches Ti–O symmetrically"}, {"frequency_cm-1": 778, "symmetry": "Ag", "allowed_in": "Raman", "gruneisen_parameter": 0.78, "slope_cm-1_per_GPa": 2.9, "kinetic_energy_and_motion": "O 100%; stretches Ti–O symmetrically"}], "bulk_modulus_GPa": 205, "percent_change_of_axes_for_1_percent_of_volume": {"a": 0.26, "c": 0.48}}, "measured": ["Measured on ZrTiO4 (columbite-type (alpha-PbO2), disordered cations, Pbcn): bulk modulus 144 GPa (ceramic, 300 K, high-pressure x-ray diffraction)."], "structure": {"origin_choice": 2, "cell": {"a": 4.961, "c": 10.485}, "sites": [["Zr", "4a", 0, 0.25, 0.125], ["Ti", "4b", 0, 0.25, 0.625], ["O", "16f", 0.1858, 0.0157, 0.2888]], "relaxed_in": "r²SCAN", "starting_structure": "a calculated one from the Alexandria database"}, "ground_state": {"method": "r²SCAN", "program": "dft", "energy_above_hull_meV_per_atom": 13, "magnetic_order": "none"}, "notes_on_the_results": {"notes": ["Its harmonic spectrum, by frozen waves, has a mode of 44i cm⁻¹ at q = (1/2, 0, 1/2), so the crystal may distort at 0 K, and all of this is for the undistorted structure.", "The remaining notes are on the crystal's structure and ground state.", "Another structure of this formula, one from Alexandria in space group P2/c, lies 8 meV per atom below the crystal."]}, "run_times": {"this_property": ["r²SCAN relaxation in a fixed cell, 5 runs (12 atoms, 288 k-points): from 6 s (1 step) to 10 s (4 steps) on 16 vCPUs (AMD EPYC), summing to 41 s.", "r²SCAN DFPT Γ-point phonons with their ground state, 3 runs (12 atoms, 75 k-points): 9 to 24 s each on 16 vCPUs, summing to 48 s.", "Together these used 24 vCPU-minutes."]}}